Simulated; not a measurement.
{"formula": "Cr4AlC2P", "space_group": "P-6m2", "property": "magnetic ground state among collinear orders", "method": {"name": "r²SCAN", "program": "dft", "known_error": "On metals of V to Ni other than oxides and halides in our tests, it told rightly whether a magnet has a net moment or is an antiferromagnet in 82 of 96, made strong magnets' net moments 14% too large on average, and gave moments to 13 of 22 that have no magnetic order. Its competing phases and elements may have used any of our builds. Put on one zero, their energies agreed within 0.13 meV per atom in nine of ten, but about one magnetic run in fifty ended in another state."}, "notes": ["The moments are spins alone, and a site's is that within a sphere whose radius is about 0.4 of its atom's shortest bond.", "A label such as Cr1 counts that element's sites, in the structure's order.", "r²SCAN puts the magnetic metals Cr, Fe and Co too low in energy beside many of their compounds, so one that has been made can seem unstable, most of all where that element is among its competing phases.", "Plain r²SCAN's moments in the antiferromagnetic metals that we tested were about right where the measured ones are large, but 1 to 2 μB too high where those are about 2 μB or less. Plain r²SCAN also gives moments, small or large, to many metals that have no magnetic order."], "caution": "Some of these results are doubtful; see the notes after them.", "values": {"magnetic_order": "antiferromagnetic", "kind_of_order_is_decided_in_this_method": true, "net_moment_μB_per_formula_unit": 0.0, "site_moments_μB": {"Cr1": [1.65, -1.65], "Cr2": [1.55, -1.55], "C": [0.09, -0.09]}, "list_of_orders": [{"order": "the ground state's order (spins opposed in 1/3 of the Cr1–Cr2 pairs at 2.70 Å, none of the Cr1–Cr1 pairs at 3.40 Å and 2/3 of the Cr1–Cr2 pairs at 3.98 Å)", "energy_meV_per_magnetic_atom": -10.9}, {"order": "spins opposed in 2/3 of the Cr1–Cr2 pairs at 2.70 Å, none of the Cr1–Cr1 pairs at 3.40 Å and none of the Cr1–Cr2 pairs at 3.98 Å (1.3 μB on Cr)", "energy_meV_per_magnetic_atom": -3.2}, {"order": "spins opposed in 1/3 of the Cr1–Cr2 pairs at 2.70 Å, none of the Cr1–Cr1 pairs at 3.40 Å and all of the Cr1–Cr2 pairs at 3.98 Å", "energy_meV_per_magnetic_atom": -2.6}, {"order": "parallel spins (0.2 to 1.6 μB on Cr)", "energy_meV_per_magnetic_atom": 0}, {"order": "spins opposed in all of the Cr1–Cr2 pairs at 2.70 Å, all of the Cr1–Cr1 pairs at 3.40 Å and all of the Cr1–Cr2 pairs at 3.98 Å", "energy_meV_per_magnetic_atom": 40}]}, "structure": {"cell": {"a": 2.934, "c": 11.969}, "sites": [["Cr", "2g", 0, 0, 0.3593], ["Cr", "2h", "1/3", "2/3", 0.1754], ["Al", "1a", 0, 0, 0], ["C", "2i", "2/3", "1/3", 0.2626], ["P", "1d", "1/3", "2/3", 0.5]], "relaxed_in": "r²SCAN", "starting_structure": "a calculated one from the Open Quantum Materials Database"}, "ground_state": {"method": "r²SCAN", "program": "dft", "energy_above_hull_meV_per_atom": 61}, "notes_on_the_results": {"notes": ["By their coarse meshes of k-points, the list's energies can be several meV off.", "Spins are opposed in 1/3 of the Cr1–Cr2 pairs at 2.78 Å and in 2/3 of the Cr1–Cr1 pairs at 2.93 Å. The spins form (110) layers 1.5 Å apart, two up and two down.", "This is the lowest state found from 26 collinear starts. The list's distances and energies, per Cr, are from rougher runs with fewer k-points, on the structure relaxed from parallel spins. With the two compared states relaxed and with the full k-points, this state lies 80 meV per Cr below parallel spins. The list leaves out further states, from +40 up.", "In its magnetic order, a distortion strains the crystal by up to 0.5% and shifts atoms by up to 0.03 Å, which is averaged out in the structure that is given."]}}